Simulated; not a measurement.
{"formula": "Ba2TiS4", "space_group": "P2_1/c", "property": "orbital make-up of the electronic states", "method": {"name": "r²SCAN+rVV10, with Löwdin's projections of the states", "program": "our DFT code", "known_error": "In our tests on 61 crystals, our DFT code and VASP agreed within 0.05 eV on a centre and 1 point on a share nine times in ten, but another choice of orbitals often changes a share by 10 to 60% of itself, and typically moves a centre by 0.1 eV, or by 0.3 for an early metal's d and 0.7 for a metal's p."}, "notes": ["Our DFT code projects the states on free atoms' orbitals, made orthogonal by Löwdin's method, and our own script averages over energy, so counts and shares are approximate.", "A shell's centre is the mean energy of the middle 80% of its filled states, over all its element's atoms, and its marks are the means around their 10% and 90% points. Its count includes its share of the bonds, so a formally empty shell has one too.", "Energies are from the valence-band top, and states are counted down to −17 eV. A shell may have gaps between its marks, so its centre is a mean and needn't be a level. Weight in a distant band can pull a mark far out, and the centre too.", "The shares of the highest filled and the lowest empty state are means over any states that are degenerate with them. Those within 0.3 eV can differ, since a flatter band nearby can outweigh that state.", "The rest of the states lies in shells that aren't named, such as most elements' outer s, or in no orbital, as between the atoms. Most metals' empty p shells aren't projected on, so their neighbours' counts and shares take in part of that weight.", "The empty d shell of Ba is projected on for the shares, and not for the counts.", "The d shell of Ba is wide enough to take in part of the neighbours' states, so its weight in the filled states can be too high.", "These states are calculated without spin–orbit coupling, which would split Ba 5p.", "The remaining notes are on the crystal's structure and ground state.", "The gap in r²SCAN+rVV10 is typically 20 to 30% too narrow, by our tests."], "structure": {"cell": {"a": 8.435, "b": 8.291, "c": 11.982, "beta": 113.19}, "sites": [["Ba", "4e", 0.0426, 0.2106, 0.3517], ["Ba", "4e", 0.4212, 0.1273, 0.1645], ["Ti", "4e", 0.2949, 0.692, 0.9898], ["S", "4e", 0.0934, 0.6152, 0.4375], ["S", "4e", 0.2413, 0.0037, 0.604], ["S", "4e", 0.2769, 0.5969, 0.8104], ["S", "4e", 0.4433, 0.1946, 0.9077]], "relaxed_in": "r²SCAN+rVV10", "starting_structure": "a calculated one from the Open Quantum Materials Database"}, "values": {"filled_shells": {"Ba 5p": {"electrons_per_atom": 6.0, "centre_eV": -11.91, "lower_mark_eV": -12.6, "upper_mark_eV": -10.7}, "Ti 3d": {"electrons_per_atom": 2.7, "centre_eV": null, "lower_mark_eV": null, "upper_mark_eV": -0.9}, "S 3p": {"electrons_per_atom": 5.0, "centre_eV": -1.55, "lower_mark_eV": -2.6, "upper_mark_eV": -0.5}}, "shares_within_0.3_eV_of_the_valence_band_top_percent": {"S 3p": 85, "Ba 5d": 6, "Ti 3d": 6, "the rest": 3}, "shares_within_0.3_eV_of_the_conduction_band_bottom_percent": {"Ti 3d": 66, "Ba 5d": 15, "S 3p": 12, "the rest": 7}, "shares_of_the_highest_filled_state_percent": {"S 3p": 86, "Ba 5d": 6, "Ti 3d": 5, "the rest": 3}, "shares_of_the_lowest_empty_state_percent": {"Ti 3d": 69, "Ba 5d": 15, "S 3p": 7, "the rest": 9}}, "ground_state": {"method": "r²SCAN+rVV10", "program": "our DFT code", "energy_above_hull_meV_per_atom": 13, "magnetic_order": "none"}, "notes_on_the_results": {"notes": ["Part of Ti 3d lies far down, among the s bands, which pull its lower mark down to −6.0 eV, and can pull its centre too, which comes out at −1.80 eV, so neither is given as a value.", "The highest energy at which Ba 5p holds most of the states is −11.48 eV, with no empty range between that and the next filled states.", "The remaining notes are on the crystal's structure and ground state.", "The crystal lies 13 meV per atom above another structure of this formula, a measured one (COD 1530516) in space group Pnma."]}, "run_times": {"this_property": ["Our DFT code, r²SCAN+rVV10 single point with density of states, 2 runs (28 atoms, 36 k-points, 245-point k-mesh for the density of states): 73 to 91 s each on 16 vCPUs (AMD EPYC).", "Of these, the runs added for the analysis of the shells (methods run: r²SCAN+rVV10) used 24 vCPU-minutes.", "Of these, the runs added for the analysis of the band edges (methods run: r²SCAN+rVV10) used 19 vCPU-minutes.", "A calculation may also rest on runs that weren't added for it."]}}